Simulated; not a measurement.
{"formula": "Sc2RuP", "space_group": "Amm2", "property": "orbital make-up of the electronic states", "method": {"name": "r²SCAN, with Löwdin's projections of the states", "program": "our DFT code", "known_error": "In our tests on 61 crystals, our DFT code and VASP agreed within 0.05 eV on a centre and 1 point on a share nine times in ten, but another choice of orbitals often changes a share by 10 to 60% of itself, and typically moves a centre by 0.1 eV, or by 0.3 for an early metal's d and 0.7 for a metal's p."}, "notes": ["Our DFT code projects the states on free atoms' orbitals, made orthogonal by Löwdin's method, and our own script averages over energy, so counts and shares are approximate.", "A shell's centre is the mean energy of the middle 80% of its filled states, over all its element's atoms, and its marks are the means around their 10% and 90% points. Its count includes its share of the bonds, so a formally empty shell has one too.", "Energies are from the Fermi level, and states are counted down to −12 eV, or −17 for Sc 3d and P 3p. A shell may have gaps between its marks, so its centre is a mean and needn't be a level. Weight in a distant band can pull a mark far out, and the centre too.", "Densities of states are of both spins, and are converged to about 5%, except beside narrow peaks and in dips. Those at the Fermi level are averaged over about 0.1 eV, so beside a steep edge they take in its tail.", "The rest of the states lies in shells that aren't named, such as most elements' outer s, or in no orbital, as between the atoms. Most metals' empty p shells aren't projected on, so their neighbours' counts and shares take in part of that weight.", "The d shell of Sc is wide enough to take in part of the neighbours' states, so its weight in the filled states and at the Fermi level can be too high."], "structure": {"cell": {"a": 3.787, "b": 3.724, "c": 9.941}, "sites": [["Sc", "2a", 0, 0, 0], ["Sc", "2b", 0.5, 0, 0.2816], ["Ru", "2a", 0, 0, 0.7159], ["P", "2b", 0.5, 0, 0.5634]], "relaxed_in": "r²SCAN", "starting_structure": "a calculated one from the Alexandria database"}, "values": {"filled_shells": {"Sc 3d": {"electrons_per_atom": 1.8, "centre_eV": -2.17, "lower_mark_eV": -5.6, "upper_mark_eV": -0.4}, "Ru 4d": {"electrons_per_atom": 7.6, "centre_eV": -2.28, "lower_mark_eV": -4.5, "upper_mark_eV": -0.8}, "P 3p": {"electrons_per_atom": 3.9, "centre_eV": -4.04, "lower_mark_eV": -5.4, "upper_mark_eV": -1.1}}, "states_at_the_fermi_level_per_eV_per_atom": 0.55, "mean_states_per_eV_per_atom_in_ranges_from_the_fermi_level": {"−1.5 to 0 eV": 0.79, "−0.3 to 0 eV": 0.52, "0 to 0.3 eV": 0.7, "0 to 1.5 eV": 0.66}, "shares_at_the_fermi_level_percent": {"Sc 3d": 46, "Ru 4d": 28, "P 3p": 10, "the rest": 17}, "states_at_the_fermi_level_per_eV_per_atom_of_its_element": {"Sc 3d": 0.51, "Ru 4d": 0.61, "P 3p": 0.22}}, "ground_state": {"method": "r²SCAN", "program": "our DFT code", "energy_above_hull_meV_per_atom": 121, "magnetic_order": "none"}, "notes_on_the_results": {"notes": ["Within 1.5 eV of the Fermi level the density of states, per eV and atom and averaged over about 0.1 eV, is highest (1.25) at −0.95 eV. It stays above half of that from −1.63 to −0.63 eV, which reaches beyond those 1.5 eV. Within 1.5 eV of the Fermi level it is lowest (0.32) at +0.65 eV."]}, "run_times": {"this_property": ["Our DFT code, r²SCAN single point with density of states (4 atoms, 900 k-points, 6,137-point k-mesh for the density of states): 22 s on 16 vCPUs (Intel Xeon)."]}}